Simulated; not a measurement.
{"formula": "CrGeMoO6", "space_group": "P4_2nm", "property": "effective masses", "method": {"name": "r²SCAN+U without spin–orbit coupling or phonons, as the bare bands' conductivity masses, averaged over each edge's carriers at 300 K", "program": "The DFT code and BoltzTraP2 26.3.1", "known_error": "We have no test on magnets, whose masses depend strongly on the functional and the U."}, "notes": ["A carrier's mass is the harmonic mean over directions.", "The distance to the next band is the least at one k-point, among the states within 0.1 eV of the edge.", "The moments are held in their order, which a real crystal may have lost at 300 K. Another order, even of nearly the same energy, can halve or double a heavy mass.", "Values are capped at 50 mₑ. A heavier mass is only rough, and the interpolation's noise can make it far too light.", "These masses can depend strongly on the U, and with the same U two codes differed by a quarter in one of our tests. Real carriers in such a crystal may hop as small polarons, which are left out.", "The remaining notes are on the crystal's structure and ground state.", "The gap in r²SCAN+U may be too narrow, but a U on Mo or W can also open a gap in a crystal that is really a metal.", "r²SCAN+U can choose the wrong magnetic order, or give one to a crystal that really has none."], "caution": "Some of these results are doubtful; see the notes after them.", "structure": {"cell": {"a": 4.508, "c": 8.976}, "sites": [["Cr", "2a", 0, 0, 0], ["Ge", "2a", 0, 0, 0.335], ["Mo", "2a", 0, 0, 0.668], ["O", "4c", 0.1919, 0.1919, 0.4967], ["O", "4c", 0.1952, 0.1952, 0.1745], ["O", "4c", 0.2041, 0.2041, 0.8355]], "relaxed_in": "r²SCAN+U (U = 1 eV on Cr and 2.7 eV on Mo)", "starting_structure": "a calculated one from the Alexandria database"}, "values": {"electron_mass_mₑ": 2.7, "electron_masses_by_direction_mₑ": {"in the ab plane": 1.9, "along c": 34}, "electron_density_of_states_mass_mₑ": 3.4, "effective_density_of_conduction_states_at_300_K_per_cm3": 1.6e+20, "conduction_bottom_at": "M", "distance_to_the_next_conduction_band_of_its_spin_eV": 0.49, "hole_mass_mₑ": 2.8, "hole_masses_by_direction_mₑ": {"in the ab plane": 1.9, "along c": "over 50"}, "hole_density_of_states_mass_mₑ": 4.2, "effective_density_of_valence_states_at_300_K_per_cm3": 2.1e+20, "valence_top_at": "M", "distance_to_the_next_valence_band_of_its_spin_eV": 0.45}, "ground_state": {"method": "r²SCAN+U", "program": "dft", "energy_above_hull_meV_per_atom": 3, "magnetic_order": "antiferromagnetic"}, "notes_on_the_results": {"notes": ["Holes, whose edge lies at M: 1.87 mₑ in the ab plane and 120 along c, with a harmonic mean of 2.78. Their density-of-states mass, with all bands and valleys, is 4.15 mₑ. At the edge's own wavevector, the next band of its spin lies 0.69 eV lower. Among the states within 0.1 eV of the edge, that vertical distance falls to about 0.45 eV.", "HSE06 puts the valence top at R, so the holes' masses may differ from these."]}, "run_times": {"this_property": ["r²SCAN+U single point with band energies, 5 runs (18 atoms, 192 k-points, spin-polarised): from 27 s (bands at 64 k-points) to 76 s (bands at 320 k-points) on 16 vCPUs (AMD EPYC), summing to 4.0 min.", "BoltzTraP2, band interpolation and Boltzmann transport (18 atoms, 10 bands, 334 irreducible k-points): 9 s on 4 vCPUs (AMD EPYC).", "Together these used 65 vCPU-minutes."]}}